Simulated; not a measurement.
{"formula": "K2NaVCl6", "space_group": "Fm-3m", "property": "altermagnetism and spin splitting", "method": {"name": "r²SCAN+U+rVV10 (U = 1 eV on V)", "program": "dft", "known_error": "Its classing of a given order agreed with a second analysis for all 137 antiferromagnets in our tests, so it is as sure as the calculated order and structure."}, "notes": ["These values belong to the calculated collinear order, which may well not be the real one, and another order would have others.", "In the calculated order, spins are opposed in half of the V–V pairs at 7.09 Å and in all at 10.03 Å. The real crystal's pattern can be another.", "The remaining notes are on the crystal's structure and ground state.", "In our tests on five chlorides and bromides, the gap in r²SCAN with a U was up to 1.5 eV too narrow.", "r²SCAN+U+rVV10 can choose the wrong magnetic order, or give one to a crystal that really has none."], "caution": "The crystal's structure or ground state is in some doubt; see the notes after the results.", "values": {"is_altermagnet": false, "largest_spin_moment_within_a_sphere_μB": 1.74}, "structure": {"cell": {"a": 10.033}, "sites": [["K", "8c", 0.25, 0.25, 0.25], ["Na", "4a", 0, 0, 0], ["V", "4b", 0.5, 0.5, 0.5], ["Cl", "24e", 0.2632, 0, 0]], "relaxed_in": "r²SCAN+U+rVV10 (U = 1 eV on V)", "starting_structure": "a calculated one from the Alexandria database"}, "ground_state": {"method": "r²SCAN+U+rVV10", "program": "dft", "energy_above_hull_meV_per_atom": 16, "magnetic_order": "antiferromagnetic", "kind_of_order_is_decided_in_this_method": false}, "notes_on_the_results": {"notes": ["It isn't an altermagnet, since a translation takes one spin's atoms to the other's, which makes the two spins' bands the same at every k-point. None of the orders that were searched is one.", "The remaining notes are on the crystal's structure and ground state.", "The magnetic order is undecided, since the lowest states are too close to rank with confidence. The spins lie 7.1 Å or more apart and hardly couple, so they would be paramagnetic at all but the lowest temperatures.", "The gap depends on the order: in r²SCAN+U+rVV10 and on the same k-points, another state, with a net moment of 2.0 μB per formula unit, has a gap that is 0.16 eV narrower."]}}